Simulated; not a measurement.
{"formula": "LaBiO2Se", "space_group": "P2_1/m", "property": "relaxed structure and formation energy", "method": {"name": "r²SCAN", "program": "dft", "known_error": "On oxides and halides in our tests, it missed measured formation enthalpies by 0.07 eV per atom and volumes by 1% on average. Its competing phases and elements may have used any of our builds. Put on one zero, their energies agreed within 0.13 meV per atom in nine of ten, but about one magnetic run in fifty ended in another state."}, "notes": ["A learned potential took the relaxation's first steps, and DFT finished it. No distortion of lower symmetry was looked for, except any that an order of spins or orbitals brings, so the crystal may be unstable against one.", "The values with spin–orbit coupling rest on a further run, with no atom moved. All the others leave it out. In our tests on four compounds of Pb, formation energies lay 0.12 eV per atom below measured enthalpies on average without the coupling, and 0.03 below with it.", "The hull is built from a list of measured and predicted phases of these elements, in the same method. Most of those were relaxed by a learned potential and then loosely by DFT, which in a few left the potential's cell as it was.", "Without spin–orbit coupling, which lowers free atoms of Tl, Pb, Bi and Po, the cohesive energy is too high.", "A label such as O1 counts that element's sites, in the structure's order.", "The formation energy is relative to double hcp La, rhombohedral Bi, O₂ molecules and trigonal Se.", "Without spin–orbit coupling, the gap in r²SCAN of a compound of Pb, Bi or Po can be far wider than the real one, as it is in PbTe and Bi₂Te₃.", "With spin–orbit coupling a gap in r²SCAN is usually too narrow, so it needn't be nearer the real one than the gap without."], "values": {"formation_energy_eV_per_atom": -2.195, "energy_above_hull_meV_per_atom": 48, "cohesive_energy_eV_per_atom": 5.08, "band_gap_eV": 2.64, "gap_is_direct": false, "least_direct_gap_eV": 2.88, "density_g_per_cm3": 7.18, "volume_Å3_per_atom": 21.21, "magnetic_order": "none", "formation_energy_with_spin_orbit_eV_per_atom": -2.105, "band_gap_with_spin_orbit_eV": 2.25, "least_direct_gap_with_spin_orbit_eV": 2.35, "dimensions_of_bonding": 3, "is_polar": false, "nearest_neighbours_Å": {"Bi–O": 2.28, "La–O": 2.4, "La–Se": 3.1}, "neighbours": {"La": "4 O (1 at 2.40 and 3 at 2.42 Å) and 3 Se (1 at 3.10 and 2 at 3.21 Å)", "Bi": "4 O (1 at 2.28, 1 at 2.31 and 2 at 2.32 Å) and 3 Se (1 at 3.23 and 2 at 3.32 Å)", "O1": "1 Bi at 2.31 Å and 3 La (1 at 2.40 and 2 at 2.42 Å)", "O2": "3 Bi (1 at 2.28 and 2 at 2.32 Å) and 1 La at 2.42 Å", "Se": "3 La (1 at 3.10 and 2 at 3.21 Å) and 3 Bi (1 at 3.23 and 2 at 3.32 Å)"}, "shortest_distances_of_other_pairs_Å": {"Bi–Bi": 3.68, "La–Bi": 3.78, "La–La": 3.83}, "lowest_mixture_of_other_formulas": [{"formula": "La3Bi5O12", "space_group": "I-43m", "share_of_atoms": 0.444, "formation_energy_eV_per_atom": -2.251, "structure_is_by_analogy": true}, {"formula": "LaBiOSe2", "space_group": "P4/nmm", "share_of_atoms": 0.444, "formation_energy_eV_per_atom": -1.918, "structure_is_from": "the Materials Project"}, {"formula": "La2O2Se", "space_group": "P-3m1", "share_of_atoms": 0.111, "formation_energy_eV_per_atom": -3.395, "structure_is_from": "the Materials Project"}], "energy_above_that_mixture_meV_per_atom": 35}, "structure": {"cell": {"a": 6.844, "b": 4.105, "c": 7.88, "beta": 106.61}, "sites": [["La", "2e", 0.1889, 0.25, 0.4151], ["Bi", "2e", 0.1869, 0.25, 0.9308], ["O", "2e", 0.0071, 0.25, 0.6341], ["O", "2e", 0.9786, 0.25, 0.1107], ["Se", "2e", 0.5573, 0.25, 0.753]], "relaxed_in": "r²SCAN", "before_relaxation": {"source": "a calculated one from the Alexandria database", "space_group": "P2_1/m", "cell": {"a": 6.866, "b": 4.132, "c": 7.927, "beta": 106.95}, "sites": [["La", "2e", 0.1853, 0.25, 0.4153], ["Bi", "2e", 0.1912, 0.25, 0.9346], ["O", "2e", 0.0033, 0.25, 0.6298], ["O", "2e", 0.9788, 0.25, 0.1137], ["Se", "2e", 0.5566, 0.25, 0.7577]]}}, "notes_on_the_results": {"notes": ["Through its 4 O and 3 Se, La shares a face with 1 Bi, edges with 6 La and 3 Bi, and corners with 6 Bi. Through its 4 O and 3 Se, Bi shares a face with 1 La, edges with 3 La and 6 Bi, and corners with 6 La.", "The crystal lies 48 meV per atom above another structure of this formula, one from our own calculations in space group Cmcm. That structure has a formation energy of −2.243 eV per atom and 19.5 Å³ per atom, and is listed with 10 atoms in its primitive cell. On its own mesh of k-points, that structure's gap is 2.3 eV in r²SCAN.", "No moments survive from a start with parallel spins.", "The band gap is indirect, from the zone-boundary point k = (0.5, 0, 0) to a point near k = (0.42, 0.42, 0.23). The least direct gap lies at the zone-boundary point k = (0, 0, 0.5). Here k is in the reciprocal axes of the conventional cell."]}, "run_times": {"relaxation_and_ground_state": ["The learned potential PET-MAD, first guess at the structure, which DFT may not use (10 atoms): 12 s on 4 vCPUs (Intel Xeon).", "r²SCAN single point, 3 runs (10 atoms): from 8 s (32 k-points) to 18 s (180 k-points) on 4 vCPUs (AMD EPYC), summing to 41 s.", "r²SCAN relaxation (10 atoms, 48 k-points, 7 steps): 21 s on 4 vCPUs (AMD EPYC).", "r²SCAN single point with band energies (10 atoms, 48 k-points, bands at 100 k-points): 10 s on 16 vCPUs (AMD EPYC).", "r²SCAN single point with band energies, 2 runs (10 atoms, 48 k-points): 10 s (bands at 15 k-points) and 16 s (bands at 45 k-points) on 4 vCPUs (AMD EPYC).", "r²SCAN+SOC single point with band energies, 2 runs (10 atoms, 32 k-points): 10 s (bands at 13 k-points) and 11 s (with a search for the band edges over many further k-points) on 16 vCPUs (AMD EPYC).", "Together these used 15 vCPU-minutes."]}}